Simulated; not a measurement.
{"formula": "Ra2NiNpO6", "space_group": "Fm-3m", "property": "effective masses", "method": {"name": "r²SCAN+U without spin–orbit coupling or phonons, as the bare bands' conductivity masses, averaged over each edge's carriers at 300 K", "program": "The DFT code and BoltzTraP2 26.3.1"}, "notes": ["The distance to the next band is the least at one k-point, among the states within 0.1 eV of the edge.", "A density-of-states mass is that of one band with both spins which would hold as many carriers.", "The moments are held in their order, which a real crystal may have lost at 300 K. Another order, even of nearly the same energy, can halve or double a heavy mass.", "Values are capped at 50 mₑ. A heavier mass is only rough, and the interpolation's noise can make it far too light.", "These masses can depend strongly on the U, and with the same U two codes differed by a quarter in one of our tests. Real carriers in such a crystal may hop as small polarons, which are left out.", "In reality an actinide's 5f bands are much changed by spin–orbit coupling and by correlation, which are left out, so the figures for any edge that is made of them are only a rough guide.", "The remaining notes are on the crystal's structure and ground state.", "Nearly all the compounds of Ra from which the hull is built are copies of like elements' compounds, so a missing competing phase is likelier than usual.", "A partly filled 5f shell has several states in r²SCAN, and a calculation can end in one that is up to 0.1 eV per atom above the lowest, with another gap and another ranking of the magnetic orders.", "The ground state's moments on neptunium are the spins alone, without the orbital moments that spin–orbit coupling brings. The real moments on neptunium, and their order, may be quite different, or they may vanish.", "r²SCAN puts the filled 5f levels of neptunium too high and the empty ones too low, so the real gap may be much wider than r²SCAN's, as it was by 1.5 to 2 eV in our tests of three dioxides.", "With spin–orbit coupling a gap in r²SCAN+U is usually too narrow, so it needn't be nearer the real one than the gap without.", "r²SCAN+U can choose the wrong magnetic order, or give one to a crystal that really has none."], "caution": "Some of these results are doubtful; see the notes after them.", "values": {"electron_mass_mₑ": 9.0, "electron_density_of_states_mass_mₑ": 8.1, "effective_density_of_conduction_states_at_300_K_per_cm3": 5.8e+20, "conduction_bottom_at": "L", "distance_to_the_next_conduction_band_of_its_spin_eV": 0.0, "distance_to_the_conduction_bottom_of_the_other_spin_eV": 0.21, "hole_mass_mₑ": "over 50", "hole_density_of_states_mass_mₑ": 29, "effective_density_of_valence_states_at_300_K_per_cm3": 4e+21, "valence_top_at": "W", "distance_to_the_next_valence_band_of_its_spin_eV": 0.11, "distance_to_the_valence_top_of_the_other_spin_eV": 0.51}, "structure": {"cell": {"a": 8.422}, "sites": [["Ra", "8c", 0.25, 0.25, 0.25], ["Ni", "4a", 0, 0, 0], ["Np", "4b", 0.5, 0.5, 0.5], ["O", "24e", 0.2533, 0, 0]], "relaxed_in": "r²SCAN+U (U = 2.4 eV on Ni)", "starting_structure": "a guess, made by putting other elements into another crystal's structure, with its cell estimated from like compounds, by learned potentials and a fit to DFT's volumes"}, "ground_state": {"method": "r²SCAN+U", "program": "dft", "energy_above_hull_meV_per_atom": 0, "magnetic_order": "ferromagnetic"}, "notes_on_the_results": {"notes": ["Holes, whose edge lies at W: 140 mₑ in all directions. Their density-of-states mass, that of one band with both spins which would hold as many carriers as all their valleys do, is 29.3 mₑ. At the edge's own wavevector, the next band of its spin lies 0.56 eV lower. Among the states within 0.1 eV of the edge, that vertical distance falls to about 0.11 eV. The other spin's edge lies about 0.51 eV lower.", "HSE06 puts the valence top at L, so the holes' masses may differ from these."], "on_the_method": {"known_error": "We have no test on magnets or on bands as narrow as its electrons' and holes', whose masses depend strongly on the functional and the U, and whose real carriers often hop as small polarons."}}, "run_times": {"this_property": ["r²SCAN+U single point with band energies, 2 runs (10 atoms, 432 k-points, spin-polarised): 27 s (bands at 20 k-points) and 28 s (bands at 6 k-points) on 4 vCPUs (Intel Xeon).", "r²SCAN+U single point with band energies, 4 runs (10 atoms, 432 k-points, spin-polarised): from 18 s (bands at 112 k-points) to 39 s (bands at 320 k-points) on 16 vCPUs (Intel Xeon), summing to 1.8 min.", "BoltzTraP2, band interpolation and Boltzmann transport (10 atoms, 11 bands, 267 irreducible k-points): 12 s on 4 vCPUs (AMD EPYC).", "Together these used 32 vCPU-minutes."]}}